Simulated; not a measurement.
{"formula": "Pd2AuSb", "space_group": "Fm-3m", "property": "Bader charges", "method": {"name": "r²SCAN, with Bader's analysis of the density", "program": "our DFT code", "known_error": "In our tests on over 100 crystals, our DFT code's and VASP's mean charges of an element differed by 0.01 e in the median, and by about 0.3 e at most, in perchlorates, where our DFT code's match a calculation with all the electrons."}, "notes": ["A Bader charge is not an oxidation state: in a salt it's usually smaller, and in an alloy it also counts how the atoms share the space.", "Our own script averages the atoms' charges, and gives any maximum of the density on a bond between two like atoms of a non-metal or metalloid to those atoms.", "Electrons between the atoms, as in an electride, count as an atom's unless the density has a maximum there.", "The values leave out spin–orbit coupling."], "values": {"mean_charges_e": {"Pd": -0.15, "Au": -0.25, "Sb": 0.56}, "mean_basin_volumes_Å3": {"Pd": 16.2, "Au": 18.4, "Sb": 18.4}}, "structure": {"cell": {"a": 6.515}, "sites": [["Pd", "8c", 0.25, 0.25, 0.25], ["Au", "4a", 0, 0, 0], ["Sb", "4b", 0.5, 0.5, 0.5]], "relaxed_in": "r²SCAN", "starting_structure": "a calculated one from the Alexandria database"}, "ground_state": {"method": "r²SCAN", "program": "our DFT code", "energy_above_hull_meV_per_atom": 65, "magnetic_order": "none"}, "run_times": {"this_property": ["Our DFT code, r²SCAN single point with Bader charges (4 atoms, 15×15×15 k-mesh): 9 s on 4 vCPUs (Intel Xeon)."]}}